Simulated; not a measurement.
{"formula": "SrMg2N2", "space_group": "P-3m1", "property": "point defect", "of": {"defect": "S on N's site"}, "method": {"name": "HSE06 supercell at one k-point, with the atoms held where r²SCAN left them after a search in PBEsol, and corrected for its size", "program": "VASP 6.6.1, with our DFT code for the band gap and the permittivities, and pydefect 0.10.1 for the correction", "known_error": "Twenty donors' levels were 0.13 eV from measured ones on average, but the eight deeper than 0.1 eV were 0.3 off and the worst 1.2."}, "notes": ["Charges from +1 to −1 were calculated, in a supercell of 60 atoms whose images lie 9.6 Å apart. There, at one mean-value k-point, away from Γ, VASP relaxed eight defect structures with PBEsol, and then, with r²SCAN, the best at each charge that the defect held. A relaxation stops, often at its first step in the second functional, once it is predicted to gain under 4 meV more in the first or 8 meV in the second, and that gain is counted. One that runs out of steps may have up to 50 meV left. The size correction (after Kumagai and Oba) uses a static permittivity of 14.4 to 19.1 by axis.", "Only the nearest neighbours are listed, so longer bonds may be left out.", "The remaining notes are on the crystal's structure and ground state.", "The gap in r²SCAN is typically 20 to 30% too narrow, by our tests."], "caution": "Some of these results are doubtful; see the notes after them.", "values": {"host_band_gap_eV": 2.91, "stable_charges": [1, 0], "transition_levels": [{"charges": "+1/0", "above_valence_band_eV": 2.9, "below_conduction_band_eV": 0.01, "kind": "shallow donor"}]}, "structure": {"cell": {"a": 3.612, "c": 6.346}, "sites": [["Sr", "1a", 0, 0, 0], ["Mg", "2d", "1/3", "2/3", 0.3694], ["N", "2d", "1/3", "2/3", 0.7195]], "relaxed_in": "r²SCAN", "starting_structure": "a calculated one from the Materials Project"}, "ground_state": {"method": "r²SCAN", "program": "our DFT code", "energy_above_hull_meV_per_atom": 0, "magnetic_order": "none"}, "notes_on_the_results": {"notes": ["VASP then ran HSE06 on two of the defect's structures and on the perfect cell, with the atoms held. Those are the states that were stable in r²SCAN or might become so, and the hybrid hasn't tested any other charge. The valence-band top is the perfect cell's highest level, moved by r²SCAN's step from its k-point to the true top, and the gap of 2.9 eV is HSE06's by our DFT code.", "As the Fermi level rises through the gap, the defect's charge goes from +1 to 0. (+1/0) is shallow: no deeper state of its electron was found, and a hydrogen-like model with a calculated band mass of 0.24 free-electron masses binds it by roughly 0.013 eV. No negative state was found to be stable in the gap.", "Counting from the valence-band top, the study from r²SCAN's energies, in the same gap, has (+1/0) shallow, about 0.013 eV from the conduction-band bottom by a hydrogen-like model.", "At a charge of +1, it has 4 Mg at 2.45 Å and 3 Sr at 2.83 Å, where N had 4 Mg at 2.16 to 2.22 Å and 3 Sr at 2.74 Å.", "In HSE06 some of the charge is in a band at a charge of 0, so that state is left out.", "At a charge of −1 the extra electrons spread widely from each of the search's usual starting structures that settled in PBEsol, whose conduction band lies too low. So four distorted starting structures were relaxed again at a k-point where that band lies 0.12 eV higher. None gave a settled structure with those electrons localised in the gap. A DX centre isn't ruled out.", "These further numbers aren't settled. A state at a charge of 0 isn't counted, since some of the charge is in a band. If it is counted, then by HSE06's own states, at +1 and 0, (+1/0) lies 0.27 eV inside the conduction band. The energy of so spread an electron depends on the cell. At its one k-point, the perfect crystal's lowest empty level lies 0.70 eV above the conduction-band bottom, and the electron gains up to 0.15 eV by exchange with itself.", "A shallow level's depth isn't the hybrid's own, since the model takes its mass and permittivity from the study in r²SCAN. HSE06 often makes so wide a gap too narrow, by a few tenths of an eV or, in the widest, by over 2 eV, so levels may lie further from one edge or both than is given, and one just inside the true gap may be missed."]}, "run_times": {"this_property": ["Our DFT code, r²SCAN single point (5 atoms, 196 k-points): 7 s on 4 vCPUs (Intel Xeon).", "Our DFT code, HSE06 single point with band energies (5 atoms, 196 k-points, bands at 3 k-points): 18 s on 16 vCPUs (AMD EPYC).", "Our DFT code, r²SCAN single point with band energies (5 atoms, 288 k-points, bands at 4 k-points): 7 s on 4 vCPUs (Intel Xeon).", "Our DFT code, r²SCAN DFPT Γ-point phonons, permittivity and Born charges with their ground state (5 atoms, 243 k-points, further k-points of its own for the field's response): 26 s on 4 vCPUs (AMD EPYC).", "pydefect, finite-size charge corrections, 8 runs: 2 to 3 s each on 4 vCPUs (AMD EPYC), summing to 18 s.", "Its runs, timed or not, include those on the perfect crystal, and the semilocal search for the defect's structures."]}}